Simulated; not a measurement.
{"material": "Pd(001) on NiSi(210) (MnP structure)", "family": "metal films on ceramics with which they would react", "design": {"metal": "Pd(001)", "substrate": "NiSi(210)"}, "interface": "Pd(001) on NiSi(210) (MnP structure)", "metal_structure": "fcc", "model": "A clean film on a clean face, at 0 K. It is strained to a common cell with at least six of its atoms to a layer, and never to a smaller one or a multiple of that, even where the two lattices match, so it usually meets the face at many different sites. The work of adhesion is the work to part them, or twice the metal's surface energy if that is less. The contact angle follows from it by the Young–Dupré equation.", "method": "r²SCAN+rVV10 with PAW at 450 eV, in the DFT code. The learned potential PET-MAD searched for the face's reconstruction and the film's placing, and DFT relaxed the lowest that it found, with the ceramic's lower half held and the film's outer layers rigid. There is no dipole correction. Each material's crystal and surface energy, and an insulator's band edges, were calculated once beforehand, and aren't among this design's timed runs.", "check_against_measurements": {"summary": "This method failed its check. On 45 pairs that would react, changes in the work of adhesion were 1.3 J/m² from those of liquid drops, mostly read at second hand, where 0.45 was allowed and predicting none gives 0.94. Under half of the large changes had the right sign. The drops' works were divided by 0.78, for temperature. A real drop lies on the products of its reaction, while this film lies on the unreacted crystal. The angle was not scored, and the height and any barrier are unchecked.", "properties": {}}, "caution": "Some of these results are doubtful; see the notes after them.", "work_of_adhesion_J_per_m2": 3.96, "work_to_part_J_per_m2": 3.96, "work_to_part_before_sides_relax_J_per_m2": 4.92, "work_to_part_by_PET_MAD_J_per_m2": 3.42, "given_back_as_sides_relax_J_per_m2": {"film": 0.72, "ceramic": 0.24}, "contact_angle_degrees": 27, "metal_surface_energy_J_per_m2": 2.1, "ceramic_surface_energy_mean_of_both_faces_J_per_m2": 2.23, "first_layer_above_highest_ceramic_atom_angstrom": 1.22, "first_layer_to_nearest_ceramic_atom": {"Pd–Si": {"least_angstrom": 2.27, "mean_angstrom": 2.33, "film_atoms": 6, "film_atoms_near_the_least": 6, "near_means_within_angstrom": 0.35}, "Pd–Ni": {"least_angstrom": 2.4, "mean_angstrom": 2.63, "film_atoms": 6, "film_atoms_near_the_least": 4, "near_means_within_angstrom": 0.35}}, "in_the_top_angstrom_of_a_cell_of_the_bare_face": "2 Si and 2 Ni", "area_angstrom2": 46.6, "film_principal_strains": [0.0179, 0.0082], "angle_as_laid_between_film_shortest_in_plane_bond_and_face_shortest_repeat_degrees": 0.0, "k_mesh": [5, 3, 1], "crystals": ["NiSi is indexed in Pnma, with a = 5.106 Å, b = 3.337 Å, c = 5.549 Å, as DFT relaxed it. It started from the Crystallography Open Database's entry 2300558, which PET-MAD relaxed first."], "structure_relaxed_by_PET_MAD": {"cell_angstrom": [[0.0, 5.549, 0.0], [-8.403, 0.0, 0.0], [0.0, 0.0, 27.992]], "elements": ["Si", "Si", "Ni", "Ni", "Ni", "Ni", "Si", "Si", "Si", "Si", "Ni", "Ni", "Ni", "Ni", "Si", "Si", "Si", "Si", "Ni", "Ni", "Ni", "Ni", "Si", "Si", "Si", "Si", "Ni", "Ni", "Ni", "Ni", "Si", "Si", "Si", "Si", "Ni", "Ni", "Ni", "Ni", "Si", "Si", "Pd", "Pd", "Pd", "Pd", "Pd", "Pd", "Pd", "Pd", "Pd", "Pd", "Pd", "Pd", "Pd", "Pd", "Pd", "Pd", "Pd", "Pd", "Pd", "Pd", "Pd", "Pd", "Pd", "Pd"], "positions_angstrom": [[-2.655, 2.029, 5.5], [-6.857, 0.744, 5.5], [-4.656, 1.026, 5.808], [-0.455, 1.747, 5.809], [-5.926, 4.63, 6.818], [-1.725, 3.692, 6.818], [-7.805, 3.372, 6.86], [-3.604, 4.95, 6.86], [-5.48, 2.402, 7.312], [-1.278, 0.37, 7.312], [-7.364, 1.062, 7.772], [-3.162, 1.711, 7.771], [-0.192, 4.503, 8.78], [-4.393, 3.82, 8.78], [-2.095, 3.237, 9.03], [-6.296, 5.085, 9.03], [-8.058, 2.309, 9.457], [-3.857, 0.465, 9.457], [-1.559, 1.045, 9.715], [-5.76, 1.729, 9.715], [-2.833, 4.51, 10.807], [-7.025, 3.813, 10.799], [-4.742, 3.24, 11.088], [-0.535, 5.074, 11.069], [-2.3, 2.324, 11.452], [-6.484, 0.432, 11.492], [-4.235, 1.06, 11.778], [0.005, 1.716, 11.733], [-5.423, 4.489, 12.916], [-1.264, 3.822, 12.846], [-7.295, 3.161, 13.071], [-3.116, 5.145, 13.104], [-4.866, 2.304, 13.716], [-0.69, 0.537, 13.63], [-6.764, 1.008, 13.681], [-2.564, 1.727, 13.608], [-8.036, 4.493, 14.65], [-3.453, 3.705, 14.725], [-1.189, 2.853, 15.071], [-5.784, 5.154, 15.186], [-5.364, 1.794, 16.04], [-2.653, 1.469, 16.259], [-8.158, 1.258, 16.053], [-4.362, 4.485, 16.84], [-1.574, 4.474, 16.628], [-7.108, 4.049, 16.823], [-5.747, 2.855, 18.678], [-2.99, 2.916, 18.585], [-0.265, 2.806, 18.549], [-5.844, 0.192, 18.612], [-2.955, 0.196, 18.666], [-0.183, 0.108, 18.606], [-4.391, 1.511, 20.546], [-1.59, 1.511, 20.546], [-7.192, 1.511, 20.546], [-4.391, 4.286, 20.546], [-1.59, 4.286, 20.546], [-7.192, 4.286, 20.546], [-5.791, 2.898, 22.492], [-2.99, 2.898, 22.492], [-0.189, 2.898, 22.492], [-5.791, 0.124, 22.492], [-2.99, 0.124, 22.492], [-0.189, 0.124, 22.492]]}, "structure_relaxed_by_DFT": {"cell_angstrom": [[0.0, 5.549, 0.0], [-8.403, 0.0, 0.0], [0.0, 0.0, 27.992]], "elements": ["Si", "Si", "Ni", "Ni", "Ni", "Ni", "Si", "Si", "Si", "Si", "Ni", "Ni", "Ni", "Ni", "Si", "Si", "Si", "Si", "Ni", "Ni", "Ni", "Ni", "Si", "Si", "Si", "Si", "Ni", "Ni", "Ni", "Ni", "Si", "Si", "Si", "Si", "Ni", "Ni", "Ni", "Ni", "Si", "Si", "Pd", "Pd", "Pd", "Pd", "Pd", "Pd", "Pd", "Pd", "Pd", "Pd", "Pd", "Pd", "Pd", "Pd", "Pd", "Pd", "Pd", "Pd", "Pd", "Pd", "Pd", "Pd", "Pd", "Pd"], "positions_angstrom": [[-2.655, 2.029, 5.5], [-6.857, 0.744, 5.5], [-4.656, 1.026, 5.808], [-0.455, 1.747, 5.809], [-5.926, 4.63, 6.818], [-1.725, 3.692, 6.818], [-7.805, 3.372, 6.86], [-3.604, 4.95, 6.86], [-5.48, 2.402, 7.312], [-1.278, 0.37, 7.312], [-7.364, 1.062, 7.772], [-3.162, 1.711, 7.771], [-0.192, 4.503, 8.78], [-4.393, 3.82, 8.78], [-2.095, 3.237, 9.03], [-6.296, 5.085, 9.03], [-8.058, 2.309, 9.457], [-3.857, 0.465, 9.457], [-1.559, 1.045, 9.715], [-5.76, 1.729, 9.715], [-2.828, 4.511, 10.798], [-7.022, 3.806, 10.789], [-4.746, 3.248, 11.084], [-0.533, 5.072, 11.058], [-2.325, 2.316, 11.446], [-6.506, 0.436, 11.485], [-4.256, 1.056, 11.764], [-0.017, 1.709, 11.719], [-5.45, 4.5, 12.904], [-1.286, 3.819, 12.821], [-7.32, 3.162, 13.033], [-3.142, 5.138, 13.072], [-4.891, 2.324, 13.666], [-0.716, 0.51, 13.598], [-6.797, 1.026, 13.664], [-2.589, 1.714, 13.591], [-8.038, 4.481, 14.611], [-3.467, 3.706, 14.689], [-1.214, 2.858, 15.04], [-5.779, 5.2, 15.171], [-5.375, 1.853, 15.976], [-2.673, 1.418, 16.183], [-8.183, 1.251, 15.991], [-4.376, 4.444, 16.81], [-1.582, 4.465, 16.597], [-7.112, 4.093, 16.794], [-5.742, 2.859, 18.612], [-2.975, 2.894, 18.513], [-0.246, 2.822, 18.499], [-5.84, 0.22, 18.552], [-2.959, 0.186, 18.614], [-0.186, 0.137, 18.554], [-4.386, 1.519, 20.467], [-1.585, 1.519, 20.467], [-7.187, 1.519, 20.467], [-4.386, 4.293, 20.467], [-1.585, 4.293, 20.467], [-7.187, 4.293, 20.467], [-5.786, 2.906, 22.413], [-2.985, 2.906, 22.413], [-0.184, 2.906, 22.413], [-5.786, 0.131, 22.413], [-2.985, 0.131, 22.413], [-0.184, 0.131, 22.413]]}, "notes_on_the_results": {"warnings": ["The first layer's atoms have moved sideways against one another by 0.6 Å in rms, so that layer has turned or rearranged under the rest of the film, and the results are for that structure. In PET-MAD this placing takes 3.42 J/m² to part, against a median of 3.40 for all 16.", "By PET-MAD's energies of known phases, these two would react, by 0.31 eV an atom. This is their contact before any new phase has grown."]}, "run_times": ["search of a film's placings with PET-MAD (64 atoms): 40 s on 16 vCPUs (Intel Xeon).", "r²SCAN+rVV10 relaxation of a slab, 5 runs (24 to 64 atoms): 39 to 837 s each on 16 vCPUs (AMD EPYC, Intel Xeon)."]}